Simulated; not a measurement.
{"property": "capture of carriers at a defect's level", "host": "α-Al₂O₃", "formula": "Al2O3", "space_group": "R-3c", "defect": "Ga on a site of Al next to an interstitial O", "symbol": "Ga_Al–O_i", "level": "(+2/+1)", "series": ["Capture at the levels of Ga_Al–O_i in α-Al₂O₃", "Capture at the (+2/+1) level of Ga_Al in α-Al₂O₃, alone and with a neighbouring defect", "Capture at the (+2/+1) level of O_i in α-Al₂O₃, alone and with a neighbouring defect"], "method": "Every value is calculated by DFT, and not measured, in our plane-wave PAW DFT code. Each is under its method's name: the screened hybrid HSE06; DD-r²SCAN, which is r²SCAN with a share of 1/ε∞ = 0.322 of unscreened exact exchange; the middle-range hybrid HISS; or plain r²SCAN, whose gap is too narrow. The cell has 190 sites, on r²SCAN's lattice, with one mean-value k-point and smooth cutoffs centred on 510 eV (HSE06 and HISS) and 540 eV (DD-r²SCAN and r²SCAN). Each charge's start came from a search of many sites, shapes and spins in r²SCAN and HSE06, on an earlier build. HSE06 relaxed those starts. To find two states that a downhill path joins, one charge's structure is then given the other charge and relaxed. Each method relaxed both states at those spins, and followed each along the line through the minima, with closed shells kept unpolarised. Lower electronic states were searched for at both minima's structures, and not at the other points. The points take a looser SCF tolerance than the default, which moved a test's energy by under 0.2 meV. Where the carrier leaves its orbital on the defect, the difference of the two curves is extended as a straight line. Levels have Kumagai and Oba's correction (Phys. Rev. B 89, 195205), and count from that method's own band edges. The ions beyond the cell are added, as a second vibration that a point charge displaces, to the relaxation energies, Huang–Rhys factors, light, barriers and cross-sections. Cross-sections follow Alkauskas, Yan and Van de Walle (Phys. Rev. B 90, 075202), on each method's anharmonic curves. All take HSE06's electron–phonon coupling with the bands within 26 meV of the edge, uncorrected for the cell's charge, and a point charge's Sommerfeld factor at HSE06's harmonic mean mass. That analysis is by our own code. There is no spin–orbit coupling, dispersion term, vibrational entropy or narrowing of the gap by vibrations.", "lab_check": {"result": "This kind missed most of the marks that were set before it was compared with measurements. Only its levels passed. The figures are HSE06's, mostly for Si, Ge and GaN, and no gate oxide or silicon nitride was checked.", "levels": "Passed in HSE06 and DD-r²SCAN, and missed in the other two. 55 of 57 were found, and missed by 0.13 eV on average (10% of the gap), and by up to 0.67. DD-r²SCAN's missed by 0.13, HISS's by 0.18 and r²SCAN's by 0.28. Differences within a host missed by 0.14 eV, which is 90% of their mean size, though those over 0.2 eV had the right sign in 93% of pairs. The only three in oxides (Ga₂O₃ and ZnO) were all about 0.4 eV too shallow (34 to 71% of their depth). HSE06's gaps of GaN and AlN are 8% too narrow, and the other hybrids' 5 to 16% too wide. Oxides' gaps may be further off.", "relaxation_energies": "Missed. 20 were too large by 0.17 eV on average (53% of the measured mean), as an offset and not a factor, and the other hybrids' were larger still. In GaN about 0.07 eV of that comes from how the measured ones are defined. Changes within a host were good to 28%, and those over 0.1 eV had the right sign in 96% of pairs. Ten phonon energies were 37% too low, largely as they leave out the ions beyond the cell.", "light": "Missed. All 16 energies were too low, by 0.45 eV on average (17%; DD-r²SCAN's missed by 12% and HISS's by 11%) and by up to 1.3 in ZnO, though changes over 0.2 eV within a host all had the right sign. Ten widths in GaN were within 11% on average, but their order was unreliable.", "cross_sections": "Missed badly. 30 of 44 got a value. The 16 that release under three times their relaxation energy were off by a median factor of 10, and by up to 10⁵. The other 14 were off by a median factor of about 6,000, and by up to 10¹⁰ or more, nearly all too low, as were all 7 at attractive centres.", "barriers": "Missed. The cross-sections' own had a value for only 11, which missed by 0.02 eV on average, or as much as their size. Of the 16 classical barriers on the curves, 8 were under 0.1 eV, and the rest were 0.12 to 2.3 eV. So a high barrier or a small cross-section here doesn't show that the real capture is slow."}, "known_error": "A random sample, of 69 levels of 25 defects, was repeated in HSE06 in a cell about twice as large, at one k-point. In gaps over 2 eV the levels moved by 0.3% of the gap on average, the relaxation energies by 1.5% of their mean and the barriers by 5% of theirs. In narrower gaps those were 1.3%, 7% and 27%, the last mostly in a few cases. Cross-sections typically moved under twofold, but at worst by over 10⁵ (in Ge). By the later, fuller set of those repeats, about one in nine distances between the minima, and one in seven Huang–Rhys factors, moved by 10% or more. Searching 26 crossings in all coordinates changed their barriers by about 20% of their mean, and lowered 5 by over 0.1 eV. In a small cell, VASP's HSE06 repeated 172 sums of the two relaxation energies to 0.3% of their mean in the wider gaps, and to 0.5% in the narrower. In one more it ended in another electronic state, and was 55% higher. A barrier that rests on an extended curve is rough. Searching 61 defects again, with three times the random moves, found a lower state at 7 of their 183 stable charges (4%).", "definitions": "Q is the mass-weighted distance along the straight line from the higher charge's minimum (x = 0) to the lower's (x = 1). A charge's relaxation energy is its energy at the other's structure above its own minimum. Its phonon energy is from the cell's curvature along Q about that minimum, and its Huang–Rhys factor counts the phonons in its relaxation. A barrier on the curves is the least classical energy at which the two states meet, with the carrier at its band's edge. Tunnelling or a crossing off the line can make a real activation energy far lower, and a repulsive centre's field adds to it. Marcus's is (released − λ)²/4λ, for the mean relaxation energy λ, where the two are within twofold. A capture is inverted if it releases more than the final charge's relaxation energy. Light's energies are vertical ones, between the level and that band's edge. They're given where they lie in the gap and both charges keep the carrier on the defect, and don't show that it glows. A width is at half height, for a Gaussian. It takes one vibration along the line for all those in the cell, and so is narrower than they would give wherever soft and stiff ones both take part. A cross-section is for direct capture by many phonons alone, into one final structure, and is the coefficient over √(3kT/m), with the density-of-states mass. It leaves out capture through excited or hydrogen-like states, other vibrations, Auger capture and light, so a real one can be far larger. The carrier is taken to be in its band, though many oxides trap holes by themselves. A host's atom between the sites, with an empty site beside it, has sometimes just swung aside by about 1 Å, with its bonds whole. A small v is a vacancy.", "notes_with_values_in_HSE06_unless_they_name_another_method": ["Some of these results are doubtful; see the notes after them."], "band_gap_eV": {"HSE06": 8.11, "DD-r²SCAN": 10.15, "HISS": 9.45, "r²SCAN": 7.15}, "level_above_valence_band_eV": {"HSE06": 0.18, "DD-r²SCAN": 1.33, "HISS": 0.77, "r²SCAN": -0.46}, "distance_between_the_minima_u½Å": {"HSE06": 8.37, "DD-r²SCAN": 7.86, "HISS": 7.82, "r²SCAN": 8.39}, "longest_move_of_an_atom_Å": {"HSE06": 1.1, "DD-r²SCAN": 1.06, "HISS": 1.09, "r²SCAN": 1.04}, "part_of_each_relaxation_energy_from_ions_beyond_the_cell_eV": 0.39, "states": [{"charge": 2, "net_spin_μB": 2, "structure_in_HSE06": "One Ga lies 0.78 Å from a 6-fold site of Al, with 4 O at 1.79 to 1.96 Å. One O lies 0.99 Å from a 4-fold site of O, with 1 O at 1.37 Å, 1 Al at 1.85 Å and 1 Ga at 1.96 Å. Those two atoms are 1.96 Å apart.", "relaxation_is_a_rough_one_from_an_extended_curve_in": "HSE06, HISS and r²SCAN", "relaxation_energy_eV": {"HSE06": 1.88, "DD-r²SCAN": 1.7, "HISS": 2.21, "r²SCAN": 1.19}, "phonon_energy_meV": {"HSE06": 48, "DD-r²SCAN": 50, "HISS": 52, "r²SCAN": 43}, "Huang_Rhys_factor": {"HSE06": 35.0, "DD-r²SCAN": 30.0, "HISS": 39.0, "r²SCAN": 22.0}}, {"charge": 1, "net_spin_μB": 1, "structure_in_HSE06": "One Ga lies on a 6-fold site of Al, with 6 O at 1.81 to 2.31 Å. One O lies 0.92 Å from a 4-fold site of O, with 1 O at 1.31 Å and 1 Al at 1.77 Å. Those two atoms are 2.49 Å apart. Of the host's other atoms, these have drawn apart: Al–O from 1.86 to 2.50 Å.", "relaxation_energy_eV": {"HSE06": 2.08, "DD-r²SCAN": 2.36, "HISS": 2.39, "r²SCAN": 1.72}, "phonon_energy_meV": {"HSE06": 54, "DD-r²SCAN": 53, "HISS": 56, "r²SCAN": 50}, "Huang_Rhys_factor": {"HSE06": 35.0, "DD-r²SCAN": 40.0, "HISS": 39.0, "r²SCAN": 30.0}}], "electron_capture": {"reaction": "Ga_Al–O_i(+2) + e⁻ → Ga_Al–O_i(+1)", "centre": "attractive", "energy_released_eV": {"HSE06": 7.93, "DD-r²SCAN": 8.82, "HISS": 8.68, "r²SCAN": 7.61}, "barrier_rests_on_an_extended_curve_in": "HSE06, DD-r²SCAN, HISS and r²SCAN", "barrier_on_the_curves_eV": {"HSE06": "over 2.5", "DD-r²SCAN": "over 2.5", "HISS": "over 2.5", "r²SCAN": "over 2.5"}, "Marcus's_barrier_eV": {"HSE06": "over 2.5", "DD-r²SCAN": "over 2.5", "HISS": "over 2.5", "r²SCAN": "over 2.5"}, "emitted_light_eV": {"HSE06": 5.85, "DD-r²SCAN": 6.46, "HISS": 6.29, "r²SCAN": 5.89}, "its_width_at_0_K_eV": {"HSE06": 0.52, "DD-r²SCAN": 0.53, "HISS": 0.53, "r²SCAN": 0.51}, "doubts_on_the_cross_section": "In HSE06 the capture releases over three times its relaxation energy, where one vibration gives far too little, and other routes usually take over. An attractive centre often captures much faster through its hydrogen-like states.", "direct_multiphonon_cross_section_at_300_K_cm²": {"HSE06": "under 1e-24", "DD-r²SCAN": "under 1e-24", "HISS": "under 1e-24", "r²SCAN": "under 1e-24"}, "in_HSE06": {"coupling_eV_per_u½Å": 0.023, "coupling_taken_at": "Ga_Al–O_i(+2)", "Sommerfeld_factor_at_300_K": 20.0}}, "hole_capture": {"reaction": "Ga_Al–O_i(+1) + h⁺ → Ga_Al–O_i(+2)", "centre": "repulsive", "energy_released_eV": {"HSE06": 0.18, "DD-r²SCAN": 1.33, "HISS": 0.77, "r²SCAN": -0.46}, "barrier_rests_on_an_extended_curve_in": "HSE06, DD-r²SCAN, HISS and r²SCAN", "barrier_on_the_curves_eV": {"r²SCAN": "0.7 to 2.0, by where the extension begins"}, "Marcus's_barrier_eV": {"HSE06": 0.41, "DD-r²SCAN": 0.06, "HISS": 0.25, "r²SCAN": 0.63}, "absorbed_light_that_frees_the_carrier_eV": {"HSE06": 2.27, "DD-r²SCAN": 3.69, "HISS": 3.15, "r²SCAN": 1.26}, "direct_multiphonon_cross_section_at_300_K_cm²": {"HSE06": "under 1e-24", "DD-r²SCAN": 1.1e-21, "HISS": "under 1e-24"}, "in_HSE06": {"coupling_eV_per_u½Å": 0.038, "coupling_taken_at": "Ga_Al–O_i(+2)", "Sommerfeld_factor_at_300_K": 0.0013}}, "agreement_between_methods": {"the_level_lies": {"in the gap's lower half": "HSE06, DD-r²SCAN and HISS", "outside the gap": "r²SCAN"}, "the_lower_barrier_on_the_curves_is": {"the hole's": "HSE06, DD-r²SCAN and HISS"}, "the_electron's_capture_is": {"inverted": "HSE06, DD-r²SCAN, HISS and r²SCAN"}, "the_hole's_capture_is": {"not inverted": "HSE06, DD-r²SCAN, HISS and r²SCAN"}, "range_of_λ_among_the_hybrids_as_percent_of_its_mean": 15}, "atoms_in_HSE06": {"orbital_that_takes_the_carrier": "By Löwdin's projections at x = 0.3 and one k-point, which can make like atoms differ, it has 37% on O6 (mostly p), 27% on O7 (mostly p), 11% on O11 (mostly p) and 5% on O10 (mostly p), and 3% on the half of the atoms that is furthest from the defect.", "bonds_and_near_distances_that_change_most_Å_from_+2_to_+1": ["O7–Ga1 3.025 → 2.062", "O6–Ga1 2.913 → 2.058", "O1–Al2 2.611 → 1.882", "Al2–O2 1.838 → 2.414", "O1–O7 2.17 → 2.70", "O2–O7 3.18 → 2.70", "O6–O7 2.99 → 2.52", "O7–O11 2.28 → 2.73", "O1–Ga1 1.960 → 2.307", "O1–O6 2.05 → 2.39", "O2–O6 3.16 → 3.38", "O1–Al1 1.849 → 2.037"], "columns": "atom | place at x = 0, in Å from the defect's middle | move to x = 1, in Å | moments at x = 0 and 1, in μB | Bader charges likewise", "nearest_atoms": ["O1 | -0.23 -0.01 -0.95 | -0.97 -0.39 -0.32 | 0.26 0.28 | -0.65 -0.66", "Ga1 | 0.23 0.01 0.95 | 0.16 -0.03 -0.59 | 0.01 0.00 | 2.00 2.03", "O2 | -1.59 0.00 -1.09 | -0.10 0.72 0.30 | 0.08 0.49 | -0.82 -0.42", "O3 | 2.01 -0.06 0.98 | 0.04 -0.03 0.09 | 0.01 0.00 | -1.56 -1.60", "O4 | -0.75 -1.48 1.08 | 0.06 0.07 -0.02 | 0.00 0.00 | -1.57 -1.60", "O5 | -0.55 1.62 1.05 | 0.08 -0.09 0.00 | 0.00 0.03 | -1.57 -1.58", "Al1 | 0.40 0.04 -2.69 | -0.07 -0.03 0.15 | 0.01 0.01 | 2.59 2.59", "O6 | 1.23 -1.37 -1.41 | -0.20 0.12 0.25 | 0.60 0.03 | -1.15 -1.62", "O7 | 1.13 1.61 -1.45 | -0.20 -0.35 0.28 | 0.65 0.00 | -1.11 -1.64", "Al2 | -2.26 -1.47 -0.22 | 0.06 -0.08 0.04 | 0.00 0.01 | 2.59 2.59", "O8 | -1.39 2.88 -1.15 | -0.01 0.14 -0.04 | 0.00 0.01 | -1.72 -1.71", "O9 | -2.89 -0.12 1.08 | 0.01 -0.04 0.01 | 0.00 0.00 | -1.72 -1.71", "O10 | 1.73 -2.74 -3.35 | 0.00 0.01 0.04 | 0.06 0.00 | -1.68 -1.72", "O11 | 1.93 2.67 -3.31 | -0.02 -0.03 0.01 | 0.19 0.00 | -1.57 -1.72"]}, "curves_in_HSE06": {"columns": "x | Q in u½Å | the cell's energy in eV above its own minimum, of Ga_Al–O_i(+2) | of Ga_Al–O_i(+1). Brackets mark a point that the curve leaves out, as one charge's electrons are changing their state there or before it, and a dash one that wasn't obtained.", "points": ["-0.39 | -3.30 | 2.532 | (4.554)", "-0.28 | -2.30 | 1.363 | (3.544)", "-0.17 | -1.44 | 0.577 | 2.680", "-0.08 | -0.68 | 0.134 | 2.046", "0.00 | 0.00 | 0.000 | 1.690", "0.10 | 0.84 | 0.216 | 1.579", "0.20 | 1.67 | 0.833 | 1.840", "0.30 | 2.51 | 1.664 | 2.335", "0.40 | 3.35 | (2.314) | 2.788", "0.50 | 4.18 | (2.635) | 2.913", "0.60 | 5.02 | (2.562) | 2.563", "0.70 | 5.86 | (2.084) | 1.807", "0.80 | 6.70 | (1.371) | 0.926", "0.90 | 7.53 | (0.800) | 0.250", "1.00 | 8.37 | (0.594) | 0.000", "1.08 | 9.00 | (0.747) | 0.151", "1.15 | 9.63 | (1.190) | 0.602", "1.23 | 10.29 | – | 1.404", "1.31 | 10.97 | – | 2.610"]}, "host_crystal": {"primitive_cell_Å": ["-4.7596 0.0000 0.0000", "2.3798 -4.1219 0.0000", "-2.3798 1.3740 4.3321"], "supercell_matrix": [[-2, -3, -1], [0, 2, -1], [3, 0, -1]], "nearest_image_Å": 12.7, "means_over_directions_in_r²SCAN": {"optical_permittivity": 3.1, "static_permittivity": 10.1, "mean_longitudinal_optical_phonon_meV": 108}, "masses_of_one_band_and_valley_in_HSE06": {"electron": {"density_of_states": 0.38, "harmonic_mean": 0.38}, "hole": {"density_of_states": 2.1, "harmonic_mean": 0.9}}}, "notes_on_the_results": {"notes_with_values_in_HSE06_unless_they_name_another_method": ["The search for starts, in HSE06 or r²SCAN, met a state a little under its own lowest Ga_Al–O_i(+2), at this charge or another, in which the host had rearranged further or another defect had formed. That state wasn't taken as a start.", "In the search for starts Ga_Al–O_i(+2) had another spin within 0.1 eV, so its spin is undecided.", "In HSE06, DD-r²SCAN, HISS and r²SCAN the carrier changes its orbital on the defect between the minima. The curves keep to one orbital, so barriers beyond that change are less sure.", "In HSE06 a second electron changes its orbital between the two states, so a real capture probably passes through an excited state.", "In HSE06, DD-r²SCAN, HISS and r²SCAN a curve has a hump between the minima, so the straight line is a poor path, and its barriers, phonon energies and cross-sections may be far off.", "In DD-r²SCAN and HISS the carrier moves to other atoms on the way to the conduction band, and the curves follow it. Its first orbital might give a lower barrier.", "In r²SCAN the level lies outside the gap, so one of the two charges would give up its carrier to a band."]}, "run_times": ["HSE06 relaxation and search for lower electronic states in our DFT code, 3 runs (191 atoms): 22 to 43 s each on one H100.", "HSE06 in our DFT code: both charges' relaxations, the points of both curves, and the searches for lower electronic states (191 atoms): 306 s on one H100.", "HSE06 relaxation of the perfect supercell, and band edges in the primitive cell, in our DFT code (190 atoms): 22 s on one H200.", "HSE06 electron–phonon couplings with the band edges in our DFT code (191 atoms): 79 s on one H100.", "DD-r²SCAN in our DFT code: both charges' relaxations, the points of both curves, and the searches for lower electronic states (191 atoms): 415 s on one H100.", "DD-r²SCAN relaxation of the perfect supercell, and band edges in the primitive cell, in our DFT code (190 atoms): 14 s on one H200.", "HISS in our DFT code: both charges' relaxations, the points of both curves, and the searches for lower electronic states (191 atoms): 396 s on one H100.", "HISS relaxation of the perfect supercell, and band edges in the primitive cell, in our DFT code (190 atoms): 28 s on one H200.", "r²SCAN in our DFT code: both charges' relaxations, the points of both curves, and the searches for lower electronic states (191 atoms): 1,307 s on 32 vCPUs (AMD EPYC 9755).", "r²SCAN relaxation of the perfect supercell, and band edges in the primitive cell, in our DFT code (190 atoms): 12 s on 32 vCPUs (AMD EPYC)."]}